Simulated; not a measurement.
{"material": "amorphous HfO₂", "defect": "Cd in place of Hf", "method": "These results are calculated by density functional theory, in the hybrid HSE06 unless a key names another functional. The film is modelled by 6 periodic cells, with no surface, which were chosen from 12 for a low energy and a wide gap. First the learned potential PET-MAD-S 1.6 quenched them from the melt at about 70 K/ps, with springs to keep hot anions from pairing. r²SCAN then aged each by keeping whichever of over 100 local disturbances lowered it, and r²SCAN+rVV10 relaxed it to zero stress. Plain r²SCAN then relaxed its atoms once more. Each site is a random Hf atom of a cell. The film only relaxes about the defect, and isn't melted or annealed with it, so an impurity that was there during growth may be bonded otherwise. Our plane-wave PAW DFT code relaxed each charge at fixed volume and spin, first in r²SCAN (500 eV) from distorted starts and from the neighbouring charges' structures, and then in HSE06 (450 eV) from the best of those, at Γ. Spin–orbit coupling and zero-point motion are left out. Charged cells have Kumagai and Oba's correction, and vertical levels that of Gake et al., both in our own code, with the film's dielectric constants from perturbation theory in r²SCAN, at Γ in one to three of its cells.", "known_error": "In our tests, mostly on vacancies, H and main-group guests in oxides and nitrides, a site's thermodynamic level in HSE06 moved by 0.05 eV in VASP at the same structures (root mean square), by 0.2 in a cell four times as large, and by 0.2 with 60% more starts, which moved a mean of six sites by 0.1. Most hardly moved, and a few by 1 eV or more. Those starts moved HSE06's vertical levels by 0.4 eV, and formation energies in both HSE06 and r²SCAN by 0.2, apart from two sites in Si₃N₄. Where we compared them, HSE06's gaps of such cells lay from about 1.5 eV under measured ones (SiO₂ and AlN) to about 1 over (Nb₂O₅), so whether a level near an edge is in a real film's gap isn't settled.", "check_against_measurements": "In HSE06, eleven vertical levels in amorphous oxides were 0.9 eV from measured absorption, photoemission and detrapping energies (root mean square), which misses our bar of 0.6, though an absorption also has the attraction that these leave out. The error in a change was 1.2 eV, against 2.1 for predicting none. HSE06's thermodynamic levels in two silicate glasses failed against redox potentials in melts: under 80% of pairs were in order, and changes were worse than predicting none. A melt compensates each charge and these cells don't, and the errors follow the defect's charge, by about 1 eV for each unit.", "definitions": "A level is the Fermi level at which two relaxed charges are equal in energy, whatever barrier lies between them. A vertical level keeps the atoms of its first charge, and has no attraction between electron and hole. Each method's edges are its own highest filled and lowest empty levels of the same cell with nothing added. They can be tail states, and they and the film's own traps can lie on the miscoordinated atoms that a fast quench leaves. U is the level at which a charge gains an electron less that at which it loses one. It is given only at sites where every carrier is on or beside the defect, and the spin on the Cd changes in both steps with no bond between anions made or broken, so its mean needn't be the difference of the mean levels. A carrier counts as spread if under about half of it lies in a sphere of 15 atoms' volume. So small a cell can't hold a shallow, hydrogen-like state. A state with no unpaired electron is spin-restricted. Each method has its own state of each charge, which is the lowest that it found, except that one with a spread carrier has to be 0.7 eV lower to count, and one with a carrier trapped elsewhere 0.5 eV. Charges that weren't tried can be lower, as the film itself can trap further carriers. A bond is any contact within 0.45 Å of the covalent radii's sum that no third atom bridges at over 80°. Formation energies have the Fermi level at the method's own valence edge, and exchange atoms with hcp Cd and hcp Hf. They leave out what the glass itself gained, where undoing the defect shows a gain. If the Cd held all the change, its formal valence would be the charge plus 4. An atom's spin or share is that in its Voronoi cell.", "charges_tried": ["0", "−1", "−2"], "site": "3 of 6", "place_angstrom": [3.17, 10.43, 6.83], "bonds_of_the_Hf_that_was_there_in_r2scan": "O at 1.91, O at 2.05, O at 2.10, O at 2.12, O at 2.12, O at 2.40, O at 2.77 Å", "the_host_cells_atoms_by_number_of_bonds_in_r2scan": {"Hf": {"5": 1, "6": 13, "7": 21, "8": 1}, "O": {"2": 1, "3": 49, "4": 21, "5": 1}}, "structure_before_relaxing_made_from_the_r2scan_host": {"lattice_angstrom": [[10.938, -0.028, -0.03], [-0.025, 11.198, -0.152], [-0.032, -0.155, 10.97]], "positions_angstrom": {"Hf1": [6.68, 6.66, 3.52], "Hf2": [5.98, 1.16, 1.39], "Hf3": [10.53, 9.28, 6.73], "Hf4": [8.79, 0.35, 9.76], "Hf5": [5.12, 8.15, 1.07], "Hf6": [5.06, 5.29, 9.14], "Hf7": [2.03, 9.23, 1.51], "Hf8": [10.78, 1.2, 7.3], "Hf9": [0.88, 11.02, 4.26], "Hf10": [2.1, 4.07, 8.31], "Hf11": [7.64, 8.37, 9.2], "Hf12": [6.44, 10.15, 6.79], "Hf13": [2.28, 2.23, 1.56], "Hf14": [10.41, 8.07, 0.11], "Hf15": [1.04, 5.84, 5.53], "Hf16": [5.57, 2.1, 8.78], "Hf17": [10.15, 6.3, 8.27], "Hf18": [4.31, 5.18, 5.21], "Hf19": [4.87, 4.41, 1.29], "Hf20": [6.79, 6.37, 6.71], "Hf21": [10.22, 4.42, 2.96], "Hf22": [9.7, 7.99, 3.35], "Hf23": [2.2, 5.89, 10.92], "Hf24": [1.15, -0.02, 10.28], "Hf25": [4.48, 10.11, 9.85], "Hf26": [7.17, 3.62, 3.73], "Hf27": [3.73, 8.35, 4.34], "Hf28": [1.99, 2.65, 5.27], "Hf29": [8.8, 1.16, 4.87], "Hf30": [8.14, 5.59, 0.51], "Hf31": [6.45, 10.24, 3.34], "Hf32": [9.12, 10.87, 1.59], "Hf33": [5.0, 1.33, 5.14], "Hf34": [8.44, 3.49, 8.12], "Hf35": [10.64, 3.07, 10.77], "O36": [4.13, 3.11, 4.81], "O37": [10.12, 0.3, 3.44], "O38": [2.72, 10.81, 8.86], "O39": [5.93, 8.7, 10.24], "O40": [3.45, 8.84, 10.97], "O41": [2.77, 8.72, 6.07], "O42": [6.44, 3.84, 8.11], "O43": [6.55, 6.6, 8.76], "O44": [6.88, 2.2, 5.1], "O45": [9.47, 10.98, 6.2], "O46": [2.85, 4.48, 1.15], "O47": [9.28, 4.02, 1.08], "O48": [10.67, 6.25, 3.95], "O49": [9.57, 6.83, 1.56], "O50": [7.49, 10.39, 8.51], "O51": [5.23, 0.78, 10.31], "O52": [7.72, 0.53, 11.42], "O53": [2.3, 9.81, 3.5], "O54": [0.19, 7.32, 6.65], "O55": [2.79, 6.46, 4.64], "O56": [10.61, 10.83, 8.56], "O57": [3.47, 7.97, 2.3], "O58": [5.57, 10.28, 1.34], "O59": [8.95, 9.64, -0.3], "O60": [5.37, 0.91, 7.2], "O61": [8.14, 7.46, 4.57], "O62": [7.1, 8.33, 7.02], "O63": [10.7, 9.17, 4.68], "O64": [1.09, 4.36, 10.06], "O65": [9.1, 3.02, 3.86], "O66": [0.47, 6.8, 9.77], "O67": [8.19, 9.33, 2.62], "O68": [4.89, 10.07, 5.2], "O69": [5.29, 7.09, 5.11], "O70": [1.27, 7.32, 1.15], "O71": [0.41, 4.92, 7.39], "O72": [1.51, 1.97, 10.61], "O73": [8.54, 5.43, 7.22], "O74": [4.37, 6.29, 0.14], "O75": [7.69, 0.67, 2.88], "O76": [10.01, 2.09, 9.04], "O77": [4.01, 3.38, 8.98], "O78": [9.32, 4.5, 9.63], "O79": [0.77, 4.07, 4.46], "O80": [5.13, 5.16, 3.13], "O81": [9.46, 8.28, 8.15], "O82": [4.26, 2.41, 1.27], "O83": [7.54, 1.86, 9.11], "O84": [6.68, 6.8, 1.4], "O85": [0.9, 9.48, -0.3], "O86": [7.26, 10.9, 5.1], "O87": [6.61, 5.03, 5.09], "O88": [9.15, 2.34, 6.62], "O89": [2.61, 4.49, 6.27], "O90": [5.66, 8.41, 3.12], "O91": [1.95, 1.58, 3.46], "O92": [3.05, 0.81, 5.67], "O93": [2.23, 11.33, 0.97], "O94": [5.2, 0.71, 3.31], "O95": [0.23, 1.56, 5.35], "O96": [3.02, 5.78, 8.99], "O97": [1.09, 10.68, 6.47], "O98": [4.92, 5.58, 7.08], "O99": [10.31, 0.84, 0.31], "O100": [0.56, 3.38, 1.78], "O101": [10.72, 9.29, 1.93], "O102": [6.3, 4.62, -0.23], "O103": [8.11, 5.24, 2.87], "O104": [4.79, 9.66, 7.92], "O105": [6.48, 3.09, 1.97], "O106": [8.74, 6.89, 10.13], "O107": [1.59, 2.31, 7.4], "Cd108": [3.17, 10.43, 6.83]}}, "gap_in_hse06_ev": 5.76, "gap_in_r2scan_ev": 4.62, "levels": [{"charges": "0/−1", "above_valence_edge_in_hse06_ev": 1.72, "below_conduction_edge_in_hse06_ev": 4.04, "above_valence_edge_in_r2scan_ev": 0.85, "notes_on_hse06": ["Here the spin changes on the atoms beside the Cd, and hardly on the Cd itself."]}, {"charges": "−1/−2", "above_valence_edge_in_hse06_ev": 1.53, "below_conduction_edge_in_hse06_ev": 4.23, "above_valence_edge_in_r2scan_ev": 0.7, "notes_on_hse06": ["Here the spin changes on the atoms beside the Cd, and hardly on the Cd itself."]}, {"charges": "0/−2", "above_valence_edge_in_hse06_ev": 1.62, "below_conduction_edge_in_hse06_ev": 4.13, "above_valence_edge_in_r2scan_ev": 0.78}], "vertical_levels": [{"from_charge": "−1", "to_charge": "−2", "above_valence_edge_in_hse06_ev": 3.19, "below_conduction_edge_in_hse06_ev": 2.56}, {"from_charge": "−2", "to_charge": "−1", "above_valence_edge_in_hse06_ev": 0.15, "below_conduction_edge_in_hse06_ev": 5.61}], "states_in_hse06": [{"charge": "0", "unpaired_electrons": 0, "carriers": "on or beside the defect", "lowest_of_the_charges_tried_at_fermi_levels": "below 1.62 eV", "formation_energy_in_r2scan_ev": 9.87, "bonds_of_the_added_Cd": "O at 2.16, O at 2.18, O at 2.26, O at 2.27, O at 2.36, O at 2.51 Å", "new_bonds_between_anions": ["O41–O97 at 1.47 Å"], "other_minima": [{"uncorrected_energy_over_this_in_hse06_ev": -0.23, "unpaired_electrons": 0, "carriers": "some trapped elsewhere in the film"}, {"uncorrected_energy_over_this_in_hse06_ev": 0.08, "unpaired_electrons": 0}, {"uncorrected_energy_over_this_in_hse06_ev": 0.64, "unpaired_electrons": 2, "carriers": "some trapped elsewhere in the film"}], "unpaired_electrons_tried_in_either_method": [0, 2], "starts": {"HSE06": 4, "r²SCAN": 20}, "largest_force_ev_per_angstrom": 0.027, "relaxed_positions_of_atoms_that_moved_over_0.15_angstrom": {"Hf9": [1.19, 11.39, 3.8], "Hf12": [6.28, 10.14, 6.79], "Hf13": [2.3, 2.49, 1.5], "Hf22": [9.57, 7.94, 3.42], "Hf24": [1.06, -0.05, 10.47], "O38": [2.78, 11.04, 9.36], "O40": [3.45, 8.96, 11.11], "O41": [1.69, 9.47, 6.6], "O49": [9.61, 6.65, 1.54], "O53": [2.23, 9.66, 3.64], "O55": [2.74, 6.72, 4.9], "O61": [8.0, 7.36, 4.65], "O63": [10.39, 8.99, 4.78], "O68": [4.94, 9.97, 5.06], "O80": [4.96, 5.27, 3.12], "O91": [2.07, 1.95, 3.41], "O92": [3.04, 0.9, 5.42], "O93": [1.73, 11.3, 1.48], "O97": [1.08, 10.7, 6.07], "O100": [0.56, 3.58, 1.72], "O101": [10.63, 9.16, 1.96], "Cd108": [3.09, 11.14, 7.23]}}, {"charge": "−1", "unpaired_electrons": 1, "carriers": "on or beside the defect", "formation_energy_in_r2scan_ev": 10.72, "correction_included_in_hse06_ev": 0.18, "bonds_of_the_added_Cd": "O at 2.18, O at 2.18, O at 2.20, O at 2.21, O at 2.24 Å", "atoms_with_most_spin": [{"atom": "O41", "spin": 0.9, "from_the_added_atom_angstrom": 2.2, "bonds": "Hf at 2.11, Cd at 2.24 Å"}], "unpaired_electrons_tried_in_either_method": [1], "starts": {"HSE06": 3, "r²SCAN": 12}, "largest_force_ev_per_angstrom": 0.028, "relaxed_positions_of_atoms_that_moved_over_0.15_angstrom": {"O38": [2.81, 10.96, 9.16], "O41": [2.59, 8.63, 5.99], "O68": [4.99, 9.98, 5.05], "O93": [2.11, 11.33, 1.08], "Cd108": [3.07, 10.55, 7.04]}}, {"charge": "−2", "unpaired_electrons": 0, "lowest_of_the_charges_tried_at_fermi_levels": "above 1.62 eV", "formation_energy_in_r2scan_ev": 11.42, "correction_included_in_hse06_ev": 0.49, "bonds_of_the_added_Cd": "O at 2.15, O at 2.18, O at 2.30, O at 2.33, O at 2.42 Å", "unpaired_electrons_tried_in_either_method": [0], "starts": {"HSE06": 2, "r²SCAN": 10}, "largest_force_ev_per_angstrom": 0.016, "relaxed_positions_of_atoms_that_moved_over_0.15_angstrom": {"Hf3": [10.37, 9.33, 6.67], "Hf15": [1.22, 6.11, 5.51], "Hf33": [4.86, 1.21, 5.17], "O38": [2.75, 10.87, 9.03], "O41": [2.43, 8.04, 5.82], "O45": [9.35, 11.05, 6.26], "O48": [10.81, 6.34, 3.9], "O54": [-0.05, 7.35, 6.56], "O55": [2.96, 6.19, 4.3], "O68": [4.91, 9.9, 5.1], "O71": [0.53, 5.11, 7.37], "O80": [5.28, 5.01, 3.13], "O92": [2.93, 0.77, 5.56], "O97": [0.94, 10.65, 6.41], "Cd108": [2.95, 10.03, 6.86]}}]}